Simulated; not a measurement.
{"formula": "Y4PdGa12", "space_group": "Im-3m", "property": "plasma frequency and Fermi velocity", "method": {"name": "r²SCAN", "program": "The DFT code and BoltzTraP2 26.3.1", "known_error": "In our tests on 28 metals, its plasma frequencies missed the measured ones by 13% in the median and were mostly too high, most of all in the magnets Fe and FeSn, at 1.7 and 2.6 times the measured."}, "notes": ["BoltzTraP2 interpolated the bands from 1140 irreducible k-points. The sums over the Fermi surface are at 300 K, without spin–orbit coupling. The plasma frequency is Drude's, unscreened. All electrons are taken to have one mean free path λ, which isn't calculated. Correlations that make electrons heavier are left out."], "values": {"plasma_frequency_eV": 3.54, "rms_fermi_velocity_1e5_m_per_s": 6.35, "resistivity_times_mean_free_path_1e-16_ohm_m2": 27.0}, "structure": {"cell": {"a": 8.581}, "sites": [["Y", "8c", 0.25, 0.25, 0.25], ["Pd", "2a", 0, 0, 0], ["Ga", "12d", 0.25, 0, 0.5], ["Ga", "12e", 0.2977, 0, 0]], "relaxed_in": "r²SCAN", "starting_structure": "a calculated one from the Materials Project"}, "ground_state": {"method": "r²SCAN", "program": "dft", "energy_above_hull_meV_per_atom": 0, "magnetic_order": "none"}, "run_times": {"this_property": ["r²SCAN single point with band energies (17 atoms, 6×6×6 k-mesh, bands at 20 k-points): 19 s on 4 vCPUs (AMD EPYC).", "r²SCAN single point with band energies, 10 runs (17 atoms, 6×6×6 k-mesh): from 11 s (bands at 35 k-points) to 69 s (bands at 1,140 k-points) on 16 vCPUs, summing to 4.5 min.", "BoltzTraP2, band interpolation and Boltzmann transport, 6 runs (17 atoms, 6 bands): from 5 s (20 irreducible k-points) to 23 s (1,140 irreducible k-points) on 4 vCPUs (AMD EPYC), summing to 55 s.", "Together these used 77 vCPU-minutes."]}}